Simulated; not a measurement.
{"material": "amorphous Al₈₀La₂₀ oxide", "nominal_atomic_percent": {"Al": 32.0, "La": 8.0, "O": 60.0}, "how_its_cells_were_made": "The learned potential PET-MAD-S 1.6 cooled 6 melts of about 100 atoms (starting temperature 3300 to 3700 K) at 72 to 81 K/ps, with its pressure corrected to DFT's, to 45% of their starting temperature, and then to 300 K in a few ps. VASP, in r²SCAN+rVV10 without spin, then relaxed each glass's atoms and volume at 0 K. Springs kept the hot anions from pairing. So fast a quench leaves more disorder than a real glass has, and the composition may really crystallise or unmix.", "cell": "Number 6 of 6. One cell's values scatter about the glass's.", "atoms_in_the_cell": {"Al": 32, "La": 8, "O": 60}, "structure": {"method": "A learned potential's quench, last relaxed in r²SCAN+rVV10 by our DFT code.", "cubic_cell_side_angstrom": 10.761, "positions_angstrom": {"Al": [[7.24, 9.5, 4.3], [1.76, 2.52, 4.46], [4.19, 6.57, 1.63], [3.78, 3.57, 2.43], [0.06, 0.3, 8.03], [4.26, 9.53, 5.09], [2.98, 5.42, 4.44], [1.54, 8.18, 4.36], [8.3, 0.35, 1.69], [9.26, 7.01, 10.52], [7.93, 6.85, 5.87], [0.57, 3.31, 7.32], [9.65, 9.04, 6.05], [1.68, 8.72, 9.19], [7.5, 3.43, 1.33], [5.36, 4.51, 10.09], [1.63, 8.52, 1.38], [5.05, 7.0, 4.87], [6.54, 7.43, 0.55], [2.84, 0.35, 3.36], [6.55, 4.62, 3.94], [6.11, 2.48, 8.29], [7.86, 8.07, 8.47], [10.3, 4.39, 0.84], [8.49, 4.47, 9.09], [6.52, 10.34, 9.83], [7.81, 0.28, 6.98], [4.51, 1.98, 0.09], [3.59, 10.15, 0.16], [5.5, 9.73, 2.28], [3.81, 4.42, 7.33], [9.69, 9.99, 10.58]], "La": [[9.26, 3.15, 4.21], [2.23, 5.22, 10.16], [4.64, 7.66, 8.1], [1.06, 1.31, 0.8], [9.57, 6.59, 3.02], [3.22, 0.82, 7.81], [0.37, 6.32, 6.81], [5.53, 1.83, 5.09]], "O": [[10.3, 4.4, 2.57], [3.08, 1.51, 4.97], [3.99, 3.36, 9.84], [8.74, 3.94, 0.07], [2.63, 10.04, 1.67], [9.94, 4.18, 8.04], [1.0, 1.71, 7.69], [4.4, 5.46, 8.67], [9.57, 10.63, 6.82], [1.63, 6.44, 4.79], [6.76, 3.99, 8.96], [5.36, 8.05, 1.72], [8.18, 2.02, 2.19], [0.51, 3.2, 5.53], [3.06, 0.9, 10.24], [7.93, 10.68, 0.03], [7.63, 4.69, 2.58], [4.64, 10.74, 3.48], [5.7, 8.66, 4.32], [7.25, 3.45, 5.03], [4.07, 6.46, 3.46], [5.15, 3.7, 3.5], [2.63, 9.55, 4.32], [2.02, 4.33, 7.59], [7.34, 1.87, 7.29], [9.15, 7.76, 7.15], [7.23, 10.06, 2.64], [2.51, 3.92, 3.68], [0.79, 9.08, 10.69], [10.32, 0.56, 9.65], [1.33, 9.88, 7.96], [1.28, 1.35, 3.2], [0.74, 8.06, 2.79], [4.69, 10.56, 6.44], [9.95, 10.55, 1.51], [6.61, 6.2, 4.74], [2.8, 7.34, 0.84], [8.19, 7.29, 1.14], [8.34, 6.24, 9.24], [4.69, 2.86, 7.22], [9.24, 8.54, 9.67], [3.98, 7.95, 5.92], [7.29, 9.89, 8.18], [3.53, 4.91, 1.36], [6.45, 8.4, 9.83], [9.23, 5.78, 5.23], [7.39, 0.14, 5.27], [3.41, 9.18, 9.49], [5.56, 5.99, 0.32], [0.83, 3.49, 0.15], [3.6, 1.99, 1.72], [0.4, 8.48, 5.6], [5.26, 10.46, 0.63], [5.93, 3.16, 0.61], [6.76, 7.29, 7.16], [1.71, 7.09, 8.61], [4.08, 5.31, 5.82], [10.59, 6.08, 0.39], [5.59, 1.14, 9.37], [8.48, 8.39, 4.81]]}}, "density": {"method": "The volume that VASP's r²SCAN+rVV10 gave after the learned potential's quench.", "known_error": "It was 4% from the measured density (root mean square) in 45 oxide glasses and dense films.", "g_per_cm3": 3.91}, "thermal_conductivity": {"method": "Calculated by the harmonic theory of Allen and Feldman, in r²SCAN+rVV10 without spin, by our plane-wave PAW DFT code. That relaxed the cell's atoms again at its volume, to 0.003 eV/Å, and found its force constants by perturbation theory, at 500 eV and Γ. They were interpolated to 4×4×4 wavevectors, with the long-ranged forces of the Born charges. A mode's diffusivity sums its couplings to the others by the heat flux, and we gave that sum's delta function a Gaussian's standard deviation of 1.3 meV, which is four spacings of the lower half of the modes. The modes have Bose–Einstein statistics, and the structure is frozen at every temperature. Anharmonicity, the long free paths of sound waves, any electrons' heat and a film's interfaces are left out.", "known_error": "It usually reads low, and it failed its check on films. For about 55 bulk oxide glasses at room temperature, it gave a median 0.8 of the measured value, and 0.65 to 1.1 for eight in ten. About a quarter of those were measured as diffusivities, which we multiplied by our own heat capacities. For 19 oxide and nitride films the median was 0.8 too, but that range was 0.5 to 1.6, and it predicted the changes between one laboratory's films no better than assuming none. In–Zn and In–Ga–Zn oxides read 0.45 to 0.75, and no oxide of Hf or Zr could be checked. Other temperatures are nearly unchecked, and the cold values can be much lower still, as Si₃N₄'s was at 100 K.", "at_300_k_w_per_m_k": 0.989, "along_x_y_and_z_at_300_k_w_per_m_k": [0.924, 1.05, 0.99], "by_temperature_w_per_m_k": {"100 K": 0.413, "150 K": 0.627, "200 K": 0.787, "250 K": 0.904, "300 K": 0.989, "400 K": 1.1, "500 K": 1.16, "600 K": 1.2}}, "dielectric_response": {"method": "Perturbation theory in r²SCAN+rVV10 by our DFT code, on a shifted 2×2×2 mesh, with the ions' part from the harmonic modes at Γ. One soft mode can dominate that part in a cell.", "known_error": "These weren't themselves checked against measurements. In 356 oxide cells both constants were a median 2% above those of a method in VASP, whose static constant erred by about 25% against measured oxides. That one was 1.6 to 1.8 times too high for five of nine films with much La or Zr, and only 0.4 to 0.6 of the four highest measured constants, those of Nb₂O₅, SrTa₂O₆, LaLuO₃ and a bismuth borate.", "electronic_dielectric_constant": 3.06, "static_dielectric_constant": 10.4, "mean_born_charges_e": {"Al": 2.7, "La": 3.91, "O": -1.96}}, "run_times": ["r²SCAN+rVV10 relaxation, perturbation theory with a field and Allen–Feldman sums in our DFT code (100 atoms): 383 s on 16 vCPUs (AMD EPYC)."]}